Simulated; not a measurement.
{"formula": "Ba3Si6O12N2", "space_group": "P-3", "property": "spin–orbit splittings at the band edges", "method": {"name": "r²SCAN with spin–orbit coupling", "program": "dft", "known_error": "In our tests on 11 semiconductors with no atom heavier than tellurium, r²SCAN's split-off energies were typically 5% under the measured ones (in Carrier and Wei, arXiv:cond-mat/0403409), while its gaps are usually too narrow, and its spin splittings have had only one test against measurement (Sakano et al., arXiv:1205.3005)."}, "notes": ["The bands, and so the gap, were made self-consistent with spin–orbit coupling, with no atom moved.", "The crystal has an inversion, which with time reversal keeps every level twofold, so no band's spins are split.", "The remaining notes are on the crystal's structure and ground state.", "The gap in r²SCAN is typically 20 to 30% too narrow, by our tests."], "values": {"r²SCAN_gap_without_the_coupling_eV": 5.33, "r²SCAN_gap_with_the_coupling_eV": 5.33, "valence_top_at": "A", "conduction_bottom_at": "Γ", "valence_spin_splitting_meV": 0, "valence_spin_splitting_coefficient_α_eV_Å": 0, "conduction_spin_splitting_meV": 0, "conduction_spin_splitting_coefficient_α_eV_Å": 0}, "measured": ["Measured: optical gap 5.25 eV (powder, Tauc plot with exponent 1/2, diffuse reflectance)."], "structure": {"cell": {"a": 7.521, "c": 6.487}, "sites": [["Ba", "1a", 0, 0, 0], ["Ba", "2d", "1/3", "2/3", 0.102], ["Si", "6g", 0.1713, 0.4068, 0.6103], ["O", "6g", 0.0154, 0.3178, 0.4101], ["O", "6g", 0.0615, 0.3607, 0.8284], ["N", "2d", "1/3", "2/3", 0.5648]], "relaxed_in": "r²SCAN", "starting_structure": "a calculated one from the Materials Project"}, "ground_state": {"method": "r²SCAN", "program": "dft", "energy_above_hull_meV_per_atom": 0, "magnetic_order": "none"}, "notes_on_the_results": {"notes": ["Without the coupling, neither edge is a threefold level that lies clear of the other bands, so no split-off energy is given."]}, "run_times": {"this_property": ["r²SCAN+SOC single point with band energies (23 atoms, 36 k-points, with a search for the band edges): 2.4 min on 16 vCPUs (AMD EPYC)."]}}